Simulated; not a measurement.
{"formula": "LiUO2(AsO4)·4H2O", "space_group": "P4/n", "property": "Seebeck coefficient against doping and temperature", "of": {"carriers": "holes"}, "method": {"name": "Boltzmann equation at a constant relaxation time, on r²SCAN's bands with spin–orbit coupling and without rVV10", "program": "The DFT code and BoltzTraP2 26.3.1", "known_error": "In our only tests with gaps over 1 eV in r²SCAN, on three oxides and TiCoSb, whose gaps reach 2.2 eV, it fell short of all 14 measured coefficients, typically by a third. Our checks add no k-points between the lines that a note describes, so a value can occasionally be off by several times what they show, above all where many bands cross near an edge, as in a supercell."}, "notes": ["Each mass is that of one parabolic band with as many holes and the same conductivity or Seebeck coefficient.", "The values without an axis are for grains of all orientations side by side.", "While one sign of carrier conducts, the coefficient depends on how the relaxation time changes with energy, and not on its length. The second set of values has scattering in proportion to the density of states, which in doped crystals missed measurements by more, nearly always falling short, and sometimes had the wrong sign.", "The highest power factor is sought among the dopings of 10¹⁷ to 10²¹ per cm³ that give the coefficient the carriers' own sign, and leave the Fermi level within 0.5 eV of the gap.", "Doping only moves the Fermi level in the static crystal's bands, which is crude at 10²¹ per cm³. Phonon drag and polarons are left out, and whether the crystal can be so doped or so heated isn't calculated.", "The remaining notes are on the crystal's structure and ground state.", "Where empty 5f levels set the gap, that in r²SCAN+rVV10 can be far narrower than a hybrid functional's, and we haven't tested it against measurement.", "With spin–orbit coupling a gap in r²SCAN+rVV10 is usually too narrow, so it needn't be nearer the real one than the gap without."], "caution": "Some of these results are doubtful; see the notes after them.", "structure": {"origin_choice": 2, "cell": {"a": 6.993, "c": 9.052}, "sites": [["Li", "2a", 0.25, 0.75, 0], ["U", "2c", 0.25, 0.25, 0.3889], ["H", "8g", 0.0807, 0.1087, 0.8918], ["H", "8g", 0.0717, 0.8376, 0.2229], ["As", "2b", 0.25, 0.75, 0.5], ["O", "2c", 0.25, 0.25, 0.1914], ["O", "2c", 0.25, 0.25, 0.5863], ["O", "8g", 0.0283, 0.8052, 0.1231], ["O", "8g", 0.0713, 0.6824, 0.6134]], "relaxed_in": "r²SCAN+rVV10", "starting_structure": "a measured one, of the deuterated compound, from the Crystallography Open Database"}, "values": {"net_doping_per_cm3": [1e+18, 1e+19, 1e+20, 1e+21], "seebeck_coefficient_microvolt_per_K": {"300 K": [735, 536, 338, 139], "600 K": [768, 570, 371, 166], "900 K": [781, 583, 384, 179]}, "seebeck_coefficient_with_scattering_by_density_of_states_microvolt_per_K": {"300 K": [701, 503, 306, 120], "600 K": [758, 560, 361, 160], "900 K": [793, 595, 396, 198]}, "seebeck_coefficient_by_axis_microvolt_per_K": {"a": {"300 K": [753, 554, 356, 154], "600 K": [777, 578, 379, 174], "900 K": [787, 588, 389, 184]}, "c": {"300 K": [675, 477, 277, 66], "600 K": [718, 519, 320, 111], "900 K": [738, 539, 340, 132]}}, "conductivity_over_relaxation_time_1e18_per_ohm_m_s": {"300 K": [0.0015, 0.015, 0.15, 1.2], "600 K": [0.00085, 0.0085, 0.084, 0.73], "900 K": [0.00059, 0.0059, 0.058, 0.52]}, "conductivity_over_relaxation_time_by_axis_1e18_per_ohm_m_s": {"a": {"300 K": [0.0018, 0.018, 0.17, 1.5], "600 K": [0.0011, 0.011, 0.11, 0.97], "900 K": [0.00078, 0.0078, 0.077, 0.7]}, "c": {"300 K": [0.0011, 0.011, 0.1, 0.61], "600 K": [0.00037, 0.0037, 0.036, 0.27], "900 K": [0.00021, 0.0021, 0.02, 0.16]}}, "fermi_level_below_the_valence_band_top_eV": {"300 K": [-0.17, -0.11, -0.05, 0.01], "600 K": [-0.4, -0.28, -0.16, -0.03], "900 K": [-0.63, -0.45, -0.27, -0.08]}, "conductivity_mass_in_electron_masses": {"300 K": [18, 18, 19, 23], "600 K": [33, 33, 34, 38], "900 K": [48, 48, 48, 54]}, "seebeck_mass_in_electron_masses": {"300 K": [6.5, 6.5, 6.4, 5.5], "600 K": [4.2, 4.2, 4.1, 3.6], "900 K": [3.1, 3.1, 3.1, 2.7]}, "highest_power_factor_over_relaxation_time_1e10_W_per_m_K2_s": {"300 K": 2.7, "600 K": 2.1, "900 K": 1.7}, "doping_at_that_power_factor_per_cm3": {"300 K": 5e+20, "600 K": 7e+20, "900 K": 8e+20}, "seebeck_coefficient_at_that_power_factor_microvolt_per_K": {"300 K": 196, "600 K": 202, "900 K": 204}, "gap_of_these_bands_eV": 2.61}, "ground_state": {"method": "r²SCAN+rVV10", "program": "dft", "energy_above_hull_meV_per_atom": 0, "magnetic_order": "none"}, "notes_on_the_results": {"notes": ["Those differ slightly, which adds to the error of any difference between the runs, and can by itself fail a check.", "The holes are so heavy that they may hop rather than move in bands, which the calculation assumes.", "The bands have a gap of 2.61 eV, against a gap of 2.95 eV without spin–orbit coupling. r²SCAN puts empty f bands too low and filled ones too high, so these results would be unreliable if the narrow f bands of U lay near a band edge, which this calculation doesn't tell.", "Within 0.3 eV of their top, the valence bands have maxima at Z (one valley), at M (one valley, 0.08 eV lower) and at X (2 valleys, 0.09 eV lower). Valleys with a barrier of under 15 meV between them count as one. Where two bands cross, the interpolation can make the crossing look like a valley.", "The sums count the calculated bands' states within 1.2 eV of the band edges, with BoltzTraP2's limit on the Fermi function's argument (fd._FD_XMAX) set to 60. For the second set, our script finds the mean squared velocity at each energy in bins of 0.005 meV, on up to eight randomly shifted k-meshes.", "BoltzTraP2 interpolated the bands from 70 k-points that symmetry leaves distinct, and misses further points near the edges by about 1 meV. The crystal's lattice planes lie up to 9.1 Å apart, so each k-point near a band edge was put on a line of 12 across the zone, at right angles to those planes. As a check, the sums were repeated with lines of half as many, and with a Fourier series that is smoother from one line to the next, each time with other random shifts. That changes the given tables of Seebeck coefficients and conductivities by 1% or less, with a coefficient's size taken as at least 86 μV/K and at most 500."]}, "run_times": {"this_property": ["r²SCAN single point (42 atoms, 36 k-points): 28 s on 4 vCPUs (AMD EPYC).", "r²SCAN single point (42 atoms, 96 k-points): 15 s on 16 vCPUs (AMD EPYC).", "r²SCAN single point with band energies, 2 runs (42 atoms, 36 k-points): 11 s (bands at 17 k-points) and 15 s (bands at 37 k-points) on 16 vCPUs (AMD EPYC).", "r²SCAN+SOC single point with band energies, 2 runs (42 atoms, 36 k-points): 31 s (bands at 20 k-points) and 61 s (bands at 40 k-points) on 16 vCPUs (Intel Xeon).", "r²SCAN+SOC single point with band energies (42 atoms, 36 k-points, bands at 56 k-points): 4.3 min on 16 vCPUs (Intel Xeon).", "BoltzTraP2, band interpolation and Boltzmann transport, 3 runs (42 atoms, 20 bands): from 12 s (40 irreducible k-points) to 16 s (70 irreducible k-points) on 4 vCPUs (AMD EPYC), summing to 42 s.", "BoltzTraP2, band interpolation and search for valleys (42 atoms, 20 bands, 20 irreducible k-points): 3 s on 4 vCPUs (AMD EPYC).", "Together these used 1.8 vCPU-hours."]}}